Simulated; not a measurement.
{"formula": "LaGaOS2", "space_group": "Pbcm", "property": "point defect", "of": {"defect": "Si on Ga's site"}, "method": {"name": "HSE06 supercell at one k-point, with the atoms held where r²SCAN left them after a search in PBEsol, and corrected for its size", "program": "VASP 6.6.1, with our DFT code for the band gap and the permittivities, and pydefect 0.10.1 for the correction"}, "notes": ["Charges from +1 to −1 were calculated, in a supercell of 80 atoms whose images lie 11.6 Å apart. There, at one mean-value k-point, away from Γ, VASP relaxed eleven defect structures with PBEsol, and then, with r²SCAN, the best at each charge that the defect held. A relaxation stops, often at its first step in the second functional, once it is predicted to gain under 4 meV more in the first or 8 meV in the second, and that gain is counted. One that runs out of steps may have up to 50 meV left. The size correction (after Kumagai and Oba) uses a static permittivity of 16 to 33 by axis.", "Only the nearest neighbours are listed, so longer bonds may be left out.", "The remaining notes are on the crystal's structure and ground state.", "A real form can lie above another if it is made at high pressure or temperature. DFT can also misrank two forms, as r²SCAN puts rutile above anatase, and hcp Co above bcc.", "The gap in r²SCAN is typically 20 to 30% too narrow, by our tests."], "caution": "Some of these results are doubtful; see the notes after them.", "structure": {"cell": {"a": 5.791, "b": 11.51, "c": 5.574}, "sites": [["La", "4d", 0.1501, 0.1075, 0.25], ["Ga", "4d", 0.4815, 0.8351, 0.25], ["O", "4c", 0.3758, 0.25, 0], ["S", "4d", 0.0999, 0.8452, 0.25], ["S", "4d", 0.3427, 0.5096, 0.25]], "relaxed_in": "r²SCAN", "starting_structure": "a calculated one from the Materials Project"}, "values": {"host_band_gap_eV": 3.04, "stable_charges": null, "transition_levels": [{"charges": "+1/0", "above_valence_band_eV": null, "below_conduction_band_eV": null}]}, "ground_state": {"method": "r²SCAN", "program": "our DFT code", "energy_above_hull_meV_per_atom": 13, "magnetic_order": "none"}, "notes_on_the_results": {"notes": ["VASP then ran HSE06 on three of the defect's structures and on the perfect cell, with the atoms held. Those are the states that were stable in r²SCAN or might become so, and the hybrid hasn't tested any other charge. The valence-band top is the perfect cell's highest level, moved by r²SCAN's step from its k-point to the true top, and the gap of 3.0 eV is HSE06's by our DFT code.", "The study in r²SCAN has these doubts. At a charge of 0 the electron settles on La, whose empty 4f levels r²SCAN puts too low, so that charge's energy and levels aren't settled. The hybrid ran only on its structures, so a level beside a charge of 0 isn't settled here either.", "As the Fermi level rises through the gap, the defect's charge seems to go from +1 to 0. (+1/0) is shallow: no deeper state of its electron was found, and a hydrogen-like model with a calculated band mass of 0.86 free-electron masses binds it by roughly 0.026 eV. No negative state was found to be stable in the gap (but no starting structure put a second electron into the first one's distortion).", "Counting from the valence-band top, the study from r²SCAN's energies, in the same gap, has (+1/0) at 2.87 eV. That study's energy at a charge of 0 isn't plain r²SCAN's, whose self-interaction tends to spread a carrier. The trapped electron's energy is taken from its orbital, as calculated in the same structure without that carrier. Not all of that study's levels are settled.", "At a charge of +1, it has 2 O at 1.67 Å and 2 S at 2.12 Å, where Ga had 2 O at 1.89 Å and 2 S at 2.21 to 2.25 Å.", "In HSE06 some of the charge is in a band at a charge of 0, so that state is left out.", "Much of the conduction-band bottom lies on La, whose 4f levels r²SCAN misplaces, so the defect's levels are less sure than usual.", "These further numbers aren't settled. A state at a charge of 0 isn't counted, since some of the charge is in a band. If it is counted, then by HSE06's own states, at +1, 0 and −1, (+1/0) lies 0.17 eV inside the conduction band. The energy of so spread an electron depends on the cell. At its one k-point, the perfect crystal's lowest empty level lies 0.33 eV above the conduction-band bottom, and the electron gains up to 0.09 eV by exchange with itself.", "HSE06 often makes so wide a gap too narrow, by a few tenths of an eV or, in the widest, by over 2 eV, so levels may lie further from one edge or both than is given, and one just inside the true gap may be missed.", "The remaining notes are on the crystal's structure and ground state.", "The crystal lies 13 meV per atom above another structure of this formula, one built by analogy with a form of LaGaOSe₂, in space group Pca2_1."], "on_the_method": {"known_error": "Twenty donors' levels were 0.13 eV from measured ones on average, but the eight deeper than 0.1 eV were 0.3 off and the worst 1.2."}}, "run_times": {"this_property": ["Our DFT code, r²SCAN single point (20 atoms, 24 k-points): 19 s on 4 vCPUs (Intel Xeon).", "Our DFT code, HSE06 single point with band energies (20 atoms, 24 k-points, bands at 3 k-points): 2.1 min on 16 vCPUs (AMD EPYC).", "Our DFT code, r²SCAN single point with band energies (20 atoms, 64 k-points, bands at 4 k-points): 35 s on 4 vCPUs (Intel Xeon).", "Our DFT code, r²SCAN DFPT Γ-point phonons, permittivity and Born charges with their ground state (20 atoms, 48 k-points, further k-points of its own for the field's response): 75 s on 16 vCPUs (AMD EPYC).", "pydefect, finite-size charge corrections, 20 runs: 2 to 4 s each on 4 vCPUs, summing to 55 s.", "Its runs, timed or not, include those on the perfect crystal, and the semilocal search for the defect's structures."]}}